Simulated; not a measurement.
{"formula": "La4Al", "space_group": "I4/m", "property": "optical response and colour of a metal", "method": {"name": "r²SCAN", "program": "dft", "known_error": "In our tests on 21 metals, its reflectance near 633 nm missed the measured one by 4 percentage points in the median, but by 19 to 28 in copper, TiN and AuAl₂, and in an earlier test by 38 in VN."}, "notes": ["The spectrum is that of independent particles, without local fields or spin–orbit coupling. The free electrons' damping isn't calculated, but taken as 0.1 eV. The transitions between bands are smeared by 0.1 eV, and their lifetimes, which would smooth peaks and dips, are left out.", "A reflectance is a flat surface's at normal incidence, and the colour is that of its mirror reflection in daylight. They and ε are means over polarisations. The film is free-standing and has that mean ε, and the sunlight is AM1.5G. The sphere is far smaller than the wavelength, and a value for a range is a mean over photon energy.", "r²SCAN misplaces the f levels of La, so the transitions from or to them are unreliable.", "The lowest plasmon is taken as the first energy at which ε₁ rises through zero with an ε₂ under 2, or under 5 if that zero is sharp. The strongest peak of energy loss can lie far higher. Over 8 eV ε₁ often grazes zero, so the plasmon can be many eV wide, and another zero could have counted. Its energy hasn't been tested against measurement."], "structure": {"cell": {"a": 8.034, "c": 4.925}, "sites": [["La", "8h", 0.2055, 0.3815, 0], ["Al", "2a", 0, 0, 0]], "relaxed_in": "r²SCAN", "starting_structure": "a guess, made by putting other elements into a known structure and scaling its cell"}, "values": {"unscreened_plasma_energy_of_free_electrons_eV": 3.62, "least_unscreened_plasma_energy_over_polarisations_eV": 3.27, "polarisation_of_plasmon_and_onset": "along c", "lowest_plasmon_eV": 10.39, "interband_onset_eV": null, "reflectance_percent": {"450 nm": 71, "550 nm": 70, "633 nm": 69, "650 nm": 69}, "permittivity_at_633_nm": {"ε1": -14, "ε2": 26}, "interband_ε2": {"0.5 eV": 89, "0.75 eV": 72, "1 eV": 59, "1.25 eV": 49, "1.5 eV": 40, "2 eV": 25, "3 eV": 9.1, "5 eV": 4.5}, "plasmonic_quality_−ε1/ε2_at_633_nm": 0.56, "colour_CIELAB": {"L*": 87, "a*": -1, "b*": 0, "C*": 1}, "sunlight_absorbed_by_an_opaque_piece_percent": 29, "daylight_through_a_10_nm_film_percent": 17, "width_of_hyperbolic_range_eV": 0.0, "absorption_of_a_small_sphere_in_water_um2_per_um3": {"400 to 700 nm": 13, "700 to 1350 nm": 3.2}, "mean_interband_ε2_from_800_to_2500_nm": 59}, "ground_state": {"method": "r²SCAN", "program": "dft", "energy_above_hull_meV_per_atom": 51, "magnetic_order": "none"}, "notes_on_the_results": {"notes": ["The free electrons' plasma energy is 3.62 eV (3.3 across c and 4.2 along c). The plasmon is given for light polarised along c, where the crystal conducts best. With the transitions between bands, the lowest plasmon lies at 10.39 eV, where that polarisation's ε₁ rises through zero and ε₂, with the free electrons' part, is 0.35.", "For light polarised along c, the ε₂ of the transitions between bands is already over 1 at 0.3 eV, the lowest energy that is looked at, so no onset is given. A clear window, in which it stays under 1 just above the plasmon, is looked for only where the plasmon lies under 5 eV.", "At 633 nm, depending on the polarisation, it reflects 71% across c and 66% along c, a contrast of 5 points.", "The absorption of a small sphere of it in water has no strong, clear peak between 0.5 and 5 eV, but rises to 121 μm² per μm³ by 5 eV. The sphere's plasmon needs ε₁ near −3.5 and a small ε₂.", "From 0.58 eV to 0.81 eV, ε₁ is negative for one polarisation and positive for another. But to count as hyperbolic it has to be larger in size than ε₂ in both, and no such range is 0.05 eV wide. Within that stretch it comes nearest at 0.68 eV, where ε is 4.3 + 80i across c and −34 + 79i along c."]}, "run_times": {"this_property": ["r²SCAN single point with independent-particle optics (5 atoms, 360 k-points, 117 bands, k·p interpolation between the k-points): 1.7 min on 4 vCPUs (Intel Xeon)."]}}